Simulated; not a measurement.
{"formula": "Rb2NaPuO4", "space_group": "P2/m", "property": "magnetic ground state among collinear orders", "method": {"name": "r²SCAN", "program": "dft", "known_error": "On compounds of Ce, Yb and the actinides in our tests, it told rightly whether a magnet has a net moment or is an antiferromagnet in 29 of 41, and gave moments to 30 of 43 that have no magnetic order."}, "notes": ["The moments are spins alone, and a site's is that within a sphere whose radius is about 0.4 of its atom's shortest bond.", "A label such as O1 counts that element's sites, in the structure's order.", "The values with spin–orbit coupling rest on a further run, with no atom moved and the spins started along c. All the others leave it out. A small change in an actinide's spin doesn't show that the coupling matters little.", "A partly filled 5f shell has several states in r²SCAN, and a calculation can end in one that is up to 0.1 eV per atom above the lowest, with another gap and another ranking of the magnetic orders.", "The moments on plutonium are the spins alone, without the orbital moment, which opposes the spin and is usually as large or larger. The real moments on plutonium, and their order, may be quite different, or they may vanish.", "r²SCAN puts the filled 5f levels of plutonium too high and the empty ones too low, so the real gap may be much wider than r²SCAN's, as it was by 1.5 to 2 eV in our tests of three dioxides."], "caution": "Some of these results are doubtful; see the notes after them.", "values": {"magnetic_order": "antiferromagnetic", "kind_of_order_is_decided_in_this_method": true, "net_moment_μB_per_formula_unit": 0.0, "site_moments_μB": {"Pu": [2.67, -2.67], "O1": [0.14, -0.14]}, "with_spin_orbit": {"sizes_of_spin_moments_μB": {"Pu": 2.51}}, "without_it_on_the_same_k_points": {"sizes_of_spin_moments_μB": {"Pu": 2.67}}, "list_of_orders": [{"order": "spins opposed in all of the Pu–Pu pairs at 3.57 Å, none at 5.98 Å and half at 6.71 Å", "energy_meV_per_magnetic_atom": -7.7}, {"order": "the ground state's order (spins opposed in all of the Pu–Pu pairs at 3.57 Å, none at 5.98 Å and all at 6.71 Å)", "energy_meV_per_magnetic_atom": -7.6}, {"order": "spins opposed in all of the Pu–Pu pairs at 3.57 Å, half at 5.98 Å and all at 6.71 Å", "energy_meV_per_magnetic_atom": -7.5}, {"order": "spins opposed in all of the Pu–Pu pairs at 3.57 Å, all at 5.98 Å and none at 6.71 Å", "energy_meV_per_magnetic_atom": -7.4}, {"order": "parallel spins", "energy_meV_per_magnetic_atom": 0}]}, "structure": {"cell": {"a": 5.981, "b": 3.558, "c": 6.716, "beta": 107.49}, "sites": [["Rb", "1a", 0, 0, 0], ["Rb", "1e", 0.5, 0.5, 0], ["Na", "1f", 0, 0.5, 0.5], ["Pu", "1g", 0.5, 0, 0.5], ["O", "2m", 0.2867, 0, 0.6739], ["O", "2n", 0.2924, 0.5, 0.3165]], "relaxed_in": "r²SCAN", "starting_structure": "a calculated one from the Alexandria database"}, "ground_state": {"method": "r²SCAN", "program": "dft", "energy_above_hull_meV_per_atom": 0}, "notes_on_the_results": {"notes": ["By their coarse meshes of k-points, the list's energies can be several meV off.", "Spins are opposed in all of the Pu–Pu pairs at 3.56 Å. The spins form alternating (011) layers, 3.1 Å apart.", "This is the lowest state found from 13 collinear starts. The list's distances and energies, per Pu, are from rougher runs with fewer k-points, on the structure relaxed from parallel spins. With the two compared states relaxed and with the full k-points, this state lies 8.2 meV per Pu below parallel spins. The order that is lowest in the list has no final run to set against this one, so the pattern of the opposed spins is in doubt. The list leaves out further states, from −7.4 up."]}}